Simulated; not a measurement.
{"formula": "Ag2GaAlS4", "space_group": "I-4", "property": "lattice thermal conductivity", "of": {"temperature_K": 600}, "method": {"name": "the phonons' Boltzmann equation with three-phonon, four-phonon and isotope scattering, and wave-like tunnelling between branches, on forces from r²SCAN", "program": "The DFT code, phono3py 4.13 and FourPhonon 1.3, with our own scripts for the force constants", "known_error": "In our tests near 300 K, some in PBEsol, crystals that were too anharmonic for this method or had imaginary modes came out at 0.3 to 4 times the measured value."}, "notes": ["Ga and Al are ordered here on sites with like surroundings, over which a real sample may mix them at random. The conductivity is the ordered model's. Scattering by disorder is left out, so the disordered alloy's may be several times lower, above all where it mixes unlike masses.", "An element's sites are numbered in the order in which the structure lists them.", "Wavevectors q are in the reciprocal axes of the conventional cell.", "The remaining notes are on the crystal's structure and ground state.", "r²SCAN puts Cu's and Ag's filled d levels too high, so such a compound's gap is typically 0.6 to 1.1 eV too narrow, and can close."], "caution": "Some of these results are doubtful; see the notes after them.", "structure": {"cell": {"a": 5.745, "c": 10.36}, "sites": [["Ag", "2a", 0, 0, 0], ["Ag", "2c", 0, 0.5, 0.25], ["Ga", "2b", 0, 0, 0.5], ["Al", "2d", 0, 0.5, 0.75], ["S", "8g", 0.2078, 0.2514, 0.6262]], "relaxed_in": "r²SCAN", "starting_structure": "a calculated one from the Open Quantum Materials Database"}, "values": {"conductivity_W_per_m_K": null}, "ground_state": {"method": "r²SCAN", "program": "dft", "energy_above_hull_meV_per_atom": 1, "magnetic_order": "none"}, "notes_on_the_results": {"notes": ["The conductivity isn't settled, since at 600 K the calculated widths of its phonons are on average 9.0% of their frequencies, and we trust this perturbation theory only up to 8%. Without four-phonon scattering, whose calculated rates are unsure once they are so high, the mean width would be 6.0%. The fitted force constants give no imaginary phonon.", "The solution itself came to 0.52 W/(m K), as a mean over directions. That and the figures below may be far off, and count as no values. In our tests, crystals that were too anharmonic mostly came out at 0.4 to 0.9 times their measured conductivities, but CuI at 4 times. The force constants were fitted to the forces in 178 randomly displaced supercells, with Born charges found by perturbation theory with r²SCAN.", "By direction, the solution came to 0.54 W/(m K) in the plane of a and b, and 0.47 along c.", "The heat capacity is 1.88 MJ/(m³ K). In displacements as large as classical thermal motion's, the cubic forces are 29% of the harmonic ones. The strongest bonds set that figure, which says little of a loosely held atom. Over all the modes, most of which carry little heat, the phonons' widths are on average 9.0% of their frequencies, and would be 6.0% without four-phonon scattering. Four-phonon collisions make 44% of the scattering of those that carry the heat.", "Half of the heat is carried by phonons below 31 cm⁻¹, and nine tenths below 127, in a spectrum that reaches 463 and whose widest gap runs from 246 to 290. Half is carried by free paths of over 4.6 nm, in modes that hold 0.79% of the heat capacity. Half is carried by phonons that are faster than 1.6 km/s, and half by those that live longer than 2.9 ps. These medians follow whichever modes still carry the heat, so more scattering can raise them.", "By frequency, in steps of 25 cm⁻¹ from zero, the shares of the heat are 37, 34, 10, 3, 5, 3, 0, 1, 1 and 0%, with 5% above 250. By branch, counted from the lowest at each wavevector, the first 6 carry 25, 29, 13, 4, 6 and 4%, and the other 18 together 19%.", "These are the 8 modes with the largest shares of the heat on this mesh of 1,210 wavevectors, each with its number of equivalent wavevectors, its frequency, speed and lifetime, and their joint share: branch 2 at q = (1/11, 0, 0), ×4, 13 cm⁻¹, 2.4 km/s, 40 ps, 9.5%; branch 1 at q = (1/11, 0, 1/5), ×8, 14 cm⁻¹, 1.6 km/s, 19 ps, 4.3%; branch 3 at q = (1/11, 0, 0), ×4, 24 cm⁻¹, 4.4 km/s, 5.0 ps, 4.1%; branch 3 at q = (0, 0, 1/5), ×2, 27 cm⁻¹, 3.7 km/s, 7.8 ps, 3.0%; branch 2 at q = (2/11, 0, 0), ×4, 25 cm⁻¹, 2.1 km/s, 18 ps, 2.6%; branch 1 at q = (1/11, 1/11, 1/5), ×8, 18 cm⁻¹, 1.8 km/s, 9.4 ps, 2.4%; branch 1 at q = (1/11, 0, 0), ×4, 11 cm⁻¹, 2.1 km/s, 12 ps, 2.3%; branch 2 at q = (1/11, 0, 1/5), ×8, 21 cm⁻¹, 2.2 km/s, 4.5 ps, 1.8%. The modes nearest Γ also stand for the longer waves that the mesh misses, so their shares, and those of the lowest frequencies, depend on the mesh. The four-phonon rates are sampled at random, so the lifetime and share of a mode that is scattered mostly that way can be far off.", "It would be 66% higher without four-phonon scattering, the same with one isotope of each element, and the same by relaxation times, which treat every collision as resisting the flow. Tunnelling between modes gives 39% of it, or 0.20 W/(m K), which is left out of the shares of the heat above. Our own correction for the longest sound waves, which phono3py's mesh samples poorly, gives 8% of the conductivity. In grains of 100 nm, whose walls scatter every phonon, it is 0.48 W/(m K), or 92% as much. Of the heat in those grains, tunnelling aside, half is carried below 35 cm⁻¹ and nine tenths below 131, and the lowest three branches carry 62%. With the bulk crystal's tunnelling, the conductivity within such a grain is 0.49 W/(m K) along a, 0.49 along b and 0.44 along c. Tunnelling isn't calculated again for the mean values without four-phonon scattering, with one isotope of each element and in grains, but is held at 0.20 W/(m K).", "By the fitted force constants, the lowest optical mode at Γ is 36 cm⁻¹, moving the atoms mostly perpendicular to c, with 83% of its kinetic energy on Ag (43% on Ag2 and 40% on Ag1) and 14% on S; and the lowest mode of the waves that double the cell, at q = (1/2, 0, 1/2), is 34 cm⁻¹, with 73% of its kinetic energy on Ag (39% on Ag2 and 34% on Ag1) and 17% on S. Under 40 cm⁻¹ the fit can be off by tens of cm⁻¹, and can hide a weak instability.", "At 600 K its phonons are strongly damped. Heat then also shifts their frequencies, which is left out, and can change the value by a third or more.", "A separate calculation of its harmonic spectrum, by frozen waves, found no imaginary mode at its own wavevectors."]}, "run_times": {"this_property": ["Drawing of randomly displaced supercells: 1 s on 4 vCPUs (Intel Xeon).", "r²SCAN single point, 169 runs: from 7 s (24 atoms, 12 k-points) to 76 s (24 atoms, 32 k-points) on 4 vCPUs, summing to 56 min.", "r²SCAN single point, 13 runs (40 atoms): from 6 s (9 k-points) to 10 s (12 k-points) on 16 vCPUs, summing to 1.7 min.", "r²SCAN DFPT permittivity and Born charges with their ground state (8 atoms, 5×5×5 k-mesh, further k-points of its own for the field's response): 97 s on 4 vCPUs (Intel Xeon Platinum 8259CL).", "phono3py and FourPhonon, phonon Boltzmann transport with three-phonon scattering and randomly sampled four-phonon processes, after a fit of force constants to given forces (8 atoms, 1,210 three-phonon q-points): 3.2 min on 16 vCPUs (Intel Xeon).", "Together these used 5.2 vCPU-hours."]}}